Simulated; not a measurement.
{"formula": "CrU2Se6", "space_group": "P2_1/c", "property": "magnetic ground state among collinear orders", "method": {"name": "r²SCAN", "program": "dft", "known_error": "On compounds of Ce, Yb and the actinides in our tests, it told rightly whether a magnet has a net moment or is an antiferromagnet in 29 of 41, and gave moments to 30 of 43 that have no magnetic order. Its competing phases and elements may have used any of our builds. Put on one zero, their energies agreed within 0.13 meV per atom in nine of ten, but about one magnetic run in fifty ended in another state."}, "notes": ["The moments are spins alone, and a site's is that within a sphere whose radius is about 0.4 of its atom's shortest bond.", "A label such as Se1 counts that element's sites, in the structure's order.", "The values with spin–orbit coupling rest on a further run, with no atom moved and the spins started along c. All the others leave it out. A small change in an actinide's spin doesn't show that the coupling matters little.", "The polarisation is averaged over about 0.1 eV.", "Moments that are too large can reverse the polarisation's sign, as they do in iron.", "A partly filled 5f shell has several states in r²SCAN, and a calculation can end in one that is up to 0.1 eV per atom above the lowest, with another gap and another ranking of the magnetic orders.", "The moments on uranium are the spins alone, without the orbital moment, which opposes the spin and is usually as large or larger. The real moments on uranium, and their order, may be quite different, or they may vanish.", "The fillings of the 5f orbitals in these states weren't compared, so some of the difference between them may not be a coupling of the spins.", "In our tests r²SCAN made most magnetic metals' net moments too large, a few by over half. A weak moment can be several times too large, and even a large one may not be real.", "r²SCAN puts the filled 5f levels of uranium too high and the empty ones too low, which can close a gap, and then makes its magnetic order and spin polarisation unreliable.", "Without a U, r²SCAN can turn an insulating sulfide or selenide with moments into a metal, as r²SCAN did GaV₄S₈ in our tests, though most such metals had no gap in HSE06 either."], "caution": "Some of these results are doubtful; see the notes after them.", "structure": {"cell": {"a": 6.383, "b": 7.283, "c": 11.166, "beta": 125.24}, "sites": [["Cr", "2a", 0, 0, 0], ["U", "4e", 0.2021, 0.1235, 0.7534], ["Se", "4e", 0.0954, 0.1877, 0.4402], ["Se", "4e", 0.2736, 0.6733, 0.442], ["Se", "4e", 0.3958, 0.0342, 0.2545]], "relaxed_in": "r²SCAN", "starting_structure": "a calculated one from the Alexandria database"}, "values": {"magnetic_order": "ferromagnetic", "kind_of_order_is_decided_in_this_method": true, "net_moment_μB_per_formula_unit": 6.08, "magnetisation_T": 0.33, "site_moments_μB": {"Cr": 2.76, "U": 1.85, "Se1": -0.13, "Se2": -0.11, "Se3": -0.15}, "spin_polarisation_at_fermi_level_percent": 88, "with_spin_orbit": {"sizes_of_spin_moments_μB": {"Cr": 2.77, "U": 1.69}, "net_spin_moment_μB_per_formula_unit": 5.89}, "without_it_on_the_same_k_points": {"sizes_of_spin_moments_μB": {"Cr": 2.76, "U": 1.85}, "net_spin_moment_μB_per_formula_unit": 6.09}, "list_of_orders": [{"order": "parallel spins", "energy_meV_per_magnetic_atom": 0}, {"order": "spins opposed in none of the Cr–U pairs at 3.60 Å, half at 3.76 Å, half at 4.26 Å, none at 5.11 Å, half of the U–U pairs at 5.30 Å and half at 5.85 Å", "energy_meV_per_magnetic_atom": 23}, {"order": "spins opposed in none of the Cr–U pairs at 3.60 Å, all at 3.76 Å, none at 4.26 Å, none at 5.11 Å, none of the U–U pairs at 5.30 Å and none at 5.85 Å", "energy_meV_per_magnetic_atom": 24}, {"order": "spins opposed in none of the Cr–U pairs at 3.60 Å, all at 3.76 Å, all at 4.26 Å, none at 5.11 Å, all of the U–U pairs at 5.30 Å and all at 5.85 Å", "energy_meV_per_magnetic_atom": 47}, {"order": "Cr opposed to U (spins opposed in all of the Cr–U pairs at 3.60 Å, all at 3.76 Å, all at 4.26 Å, all at 5.11 Å, none of the U–U pairs at 5.30 Å and none at 5.85 Å)", "energy_meV_per_magnetic_atom": 64}]}, "ground_state": {"method": "r²SCAN", "program": "dft", "energy_above_hull_meV_per_atom": 44}, "notes_on_the_results": {"notes": ["By their coarse meshes of k-points, the list's energies can be several meV off.", "The pairs that Se bridges at over 140° are U–Se–U at 5.85 Å (151°) and 5.88 Å (151°).", "This is the lowest state found from 11 collinear starts. The list's distances and energies, per Cr or U atom, are from rougher runs with fewer k-points, on the structure relaxed from parallel spins. With the two compared states relaxed and with the full k-points, the best other state lies 22 meV per Cr or U atom higher. The list leaves out further states, from +24 up."]}}